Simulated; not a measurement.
{"formula": "AgBO2", "space_group": "Cc", "property": "Seebeck coefficient against doping and temperature", "of": {"carriers": "holes"}, "method": {"name": "Boltzmann equation at a constant relaxation time, on HSE06's bands with spin–orbit coupling, as our own script fitted them to its levels and r²SCAN's", "program": "The DFT code and BoltzTraP2 26.3.1"}, "notes": ["BoltzTraP2 interpolated the bands from 304 k-points that symmetry leaves distinct, and misses further points near the edges by about 1 meV.", "Each mass is that of one parabolic band with as many holes and the same conductivity or Seebeck coefficient.", "While one sign of carrier conducts, the coefficient depends on how the relaxation time changes with energy, and not on its length. The second set of values has scattering in proportion to the density of states, which in doped crystals missed measurements by more, nearly always falling short, and sometimes had the wrong sign.", "The highest power factor is sought among the dopings of 10¹⁷ to 10²¹ per cm³ that give the coefficient the carriers' own sign, and leave the Fermi level within 0.5 eV of the gap.", "Doping only moves the Fermi level in the static crystal's bands, which is crude at 10²¹ per cm³. Phonon drag and polarons are left out, and whether the crystal can be so doped or so heated isn't calculated.", "The remaining notes are on the crystal's structure and ground state.", "r²SCAN puts Cu's and Ag's filled d levels too high, so such a compound's gap is typically 0.8 to 1.5 eV too narrow, and can close."], "caution": "Some of these results are doubtful; see the notes after them.", "values": {"net_doping_per_cm3": [1e+18, 1e+19, 1e+20, 1e+21], "seebeck_coefficient_microvolt_per_K": {"300 K": [572, 375, 189, 43], "600 K": [653, 455, 259, 82], "900 K": [695, 497, 299, 113]}, "seebeck_coefficient_with_scattering_by_density_of_states_microvolt_per_K": {"300 K": [512, 317, 147, 35], "600 K": [617, 420, 230, 66], "900 K": [666, 468, 272, 90]}, "seebeck_coefficient_by_axis_microvolt_per_K": {"best conducting": {"300 K": [578, 381, 194, 45], "600 K": [658, 460, 264, 86], "900 K": [701, 502, 305, 119]}, "second": {"300 K": [567, 370, 183, 38], "600 K": [645, 447, 251, 72], "900 K": [683, 485, 288, 97]}, "third": {"300 K": [499, 301, 104, 14], "600 K": [562, 364, 166, 53], "900 K": [614, 416, 222, 100]}}, "conductivity_over_relaxation_time_1e18_per_ohm_m_s": {"300 K": [0.025, 0.25, 2.4, 21], "600 K": [0.023, 0.23, 2.3, 21], "900 K": [0.022, 0.22, 2.2, 20]}, "conductivity_over_relaxation_time_by_axis_1e18_per_ohm_m_s": {"best conducting": {"300 K": [0.049, 0.49, 4.9, 45], "600 K": [0.047, 0.47, 4.7, 44], "900 K": [0.046, 0.46, 4.6, 43]}, "second": {"300 K": [0.024, 0.24, 2.3, 18], "600 K": [0.021, 0.21, 2.1, 17], "900 K": [0.019, 0.19, 1.9, 16]}, "third": {"300 K": [0.0019, 0.018, 0.13, 0.18], "600 K": [0.00088, 0.0087, 0.072, 0.21], "900 K": [0.00055, 0.0055, 0.049, 0.23]}}, "fermi_level_below_the_valence_band_top_eV": {"300 K": [-0.11, -0.04, 0.03, 0.19], "600 K": [-0.27, -0.15, -0.02, 0.19], "900 K": [-0.45, -0.27, -0.08, 0.17]}, "conductivity_mass_in_electron_masses": {"300 K": [1.1, 1.1, 1.2, 1.3], "600 K": [1.2, 1.2, 1.2, 1.4], "900 K": [1.3, 1.3, 1.3, 1.4]}, "seebeck_mass_in_electron_masses": {"300 K": [1.8, 1.9, 1.9, 1.4], "600 K": [1.7, 1.7, 1.7, 1.4], "900 K": [1.6, 1.6, 1.6, 1.4]}, "highest_power_factor_over_relaxation_time_1e10_W_per_m_K2_s": {"300 K": 9.1, "600 K": 19, "900 K": 29}, "doping_at_that_power_factor_per_cm3": {"300 K": 2e+20, "600 K": 3e+20, "900 K": 5e+20}, "seebeck_coefficient_at_that_power_factor_microvolt_per_K": {"300 K": 147, "600 K": 162, "900 K": 169}, "gap_of_these_bands_eV": 2.76}, "structure": {"cell": {"a": 4.263, "b": 12.31, "c": 4.413, "beta": 99.51}, "sites": [["Ag", "4a", 0, 0.2405, 0], ["B", "4a", 0.1445, 0.0493, 0.6115], ["O", "4a", 0.0832, 0.0366, 0.2938], ["O", "4a", 0.2612, 0.1445, 0.7315]], "relaxed_in": "r²SCAN", "starting_structure": "a calculated one from the Open Quantum Materials Database"}, "ground_state": {"method": "r²SCAN", "program": "dft", "energy_above_hull_meV_per_atom": 63, "magnetic_order": "none"}, "notes_on_the_results": {"notes": ["The bands are r²SCAN's, corrected by a fit to HSE06's own levels at 60 k-points. Near the edges the fit misses a point that is left out of it by about 1 meV, on average.", "The bands have a gap of 2.76 eV, against a gap of 1.68 eV in r²SCAN with spin–orbit coupling.", "Within 0.3 eV of their top, the valence bands have maxima at the zone-boundary point k = (0, 1, 0) (one valley). Here k is in the reciprocal axes of the conventional cell. Valleys with a barrier of under 15 meV between them count as one.", "The values without an axis are for grains of all orientations side by side. In so low a symmetry the axes are the conductivity's principal ones, which are found anew at each doping and temperature. It can conduct under 5% as well along the third as it does at best, so the coefficient there is of little use.", "The remaining notes are on the crystal's structure and ground state.", "Another structure of this formula, one from the Materials Project in space group Pbcn, lies 63 meV per atom below the crystal."], "on_the_method": {"known_error": "In our only tests with gaps over 1 eV in r²SCAN, on three oxides and TiCoSb, whose gaps reach 2.2 eV, it fell short of all 14 measured coefficients, typically by a third."}}, "run_times": {"this_property": ["r²SCAN+SOC single point with band energies, 5 runs (8 atoms, 80 k-points): from 10 s (bands at 22 k-points) to 49 s (bands at 134 k-points) on 16 vCPUs, summing to 1.8 min.", "Gaussian-process model of a hybrid's correction to the bands, 3 runs: 1 s each on 4 vCPUs (Intel Xeon), summing to 3 s.", "HSE06+SOC single point with band energies, 2 runs (8 atoms, 60 k-points, light settings): 62 s (bands at 21 k-points) and 64 s (bands at 17 k-points) on 16 vCPUs (AMD EPYC).", "BoltzTraP2, band interpolation and Boltzmann transport (8 atoms, 4 bands, 304 irreducible k-points): 6 s on 4 vCPUs (Intel Xeon).", "BoltzTraP2, band interpolation and search for valleys (8 atoms, 4 bands, 304 irreducible k-points): 4 s on 4 vCPUs (Intel Xeon).", "Together these used 63 vCPU-minutes."]}}